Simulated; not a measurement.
{"formula": "Y2O2(CN2)", "space_group": "P6_3/mmc", "property": "band gap under pressure", "method": {"name": "r²SCAN, from cells of slightly less and more volume with the shape and atoms relaxed, at 0 K", "program": "dft", "known_error": "In our tests of r²SCAN on nine mostly stiff crystals without moments, the gap's dE/d ln V was on average 1.0 eV from the measured one and its dE/dP 7 meV per GPa, though a soft crystal's error per GPa can be many times that."}, "notes": ["The remaining notes are on the crystal's structure and ground state.", "The gap in r²SCAN is typically 20 to 30% too narrow, by our tests."], "values": {"gap_slope_with_pressure_meV_per_GPa": 13.7, "gap_slope_with_log_volume_eV": -1.78, "least_direct_gap_slope_with_log_volume_eV": -2.06, "hydrostatic_bulk_modulus_GPa": 129}, "structure": {"cell": {"a": 3.707, "c": 16.368}, "sites": [["Y", "4f", "1/3", "2/3", 0.0887], ["C", "2b", 0, 0, 0.25], ["O", "4f", "1/3", "2/3", 0.5516], ["N", "4e", 0, 0, 0.175]], "relaxed_in": "r²SCAN", "starting_structure": "a calculated one from the Materials Project"}, "ground_state": {"method": "r²SCAN", "program": "dft", "energy_above_hull_meV_per_atom": 0, "band_gap_eV": 4.35, "magnetic_order": "none"}, "notes_on_the_results": {"notes": ["With 2% less and more volume (steps of 0.02 in ln V), and the shape and atoms relaxed, the pressure changes by +2.70 and −2.47 GPa, which is a bulk modulus of 129 GPa. Each 1% of volume changes a by 0.38% and c by 0.25%.", "The r²SCAN gap changes by +35 meV when squeezed and by −36 meV when stretched, so dE/d ln V is −1.78 eV and dE/dP is 13.7 meV per GPa.", "The least direct gap changes by +41 meV when squeezed and by −41 meV when stretched, so its dE/d ln V is −2.06 eV and its dE/dP is 16.0 meV per GPa."]}, "run_times": {"this_property": ["r²SCAN relaxation in a fixed cell, 5 runs (14 atoms, 300 k-points): from 5 s (1 step) to 9 s (5 steps) on 16 vCPUs (AMD EPYC), summing to 37 s.", "r²SCAN single point with band energies, 3 runs (14 atoms, 72 k-points): from 6 s (bands at 25 k-points) to 10 s (bands at 26 k-points) on 4 vCPUs (AMD EPYC), summing to 26 s.", "Together these used 12 vCPU-minutes."]}}